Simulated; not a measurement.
{"material": "amorphous TiO₂ on Ga₂AsSb", "family": "amorphous insulators on silicon, germanium and other cubic channels", "design": {"channel": "Ga2AsSb", "host": "Ti", "guest": null, "share": 0.4, "nitrogen": 0}, "what": "one periodic stack of amorphous TiO₂ and Ga₂AsSb(001), with two interfaces", "formula": "Ga48Ti48As20O108Sb20", "method": "A stack is periodic, with two abrupt interfaces on Ga₂AsSb(001), and has no native oxide, interlayer, hydrogen or fixed charge. Both of the channel's faces end in Ga. The insulator has just enough extra anions to take the electrons of the faces' cut bonds. The channel is an unstrained, ordered cell of eight atoms, and not a random alloy. The insulator was melted and quenched between the faces by the learned potential PET-MAD, with every mass set to 25 u, under restraints that keep the channel whole, its back bonds free of anions, the anions apart and the film unpolarised. Then r²SCAN relaxed it for up to about eight steps at one k-point, with the channel's inner planes held, and lined up the two sides by the potentials at their atoms. The insulator's edges are medians over 6 cells of the glass alone, which PET-MAD quenched and r²SCAN relaxed. They are from PBE0 with 1/ε∞ of exact exchange, in one snapshot of PET-MAD's zero-point and 300 K vibrations. The channel's edges are HSE06's at r²SCAN's lattice, with the valence edge raised as spin–orbit coupling raises r²SCAN's. The code is our DFT code, but for the channel's lattice and spin–orbit shift and the glass's ε∞, which are VASP's.", "check_against_measurements": {"summary": "This method failed its check, against internal photoemission from one group on 12 channels and photoemission from seven groups on silicon. Between channels, a change in the insulator's conduction edge over the channel's valence edge was 0.68 eV off (root mean square), where 0.5 was allowed and predicting no change gives 0.70. A change of insulator was 0.69 eV off for electrons, against 0.64, and 0.87 for holes, against 0.92. Without silica, both were about twice as far off as predicting no change. Against internal photoemission, the conduction edges of insulators other than silica lay 0.5 eV too low on silicon, on average, and 0.5 eV too high on germanium. Barriers for holes were 0.7 eV too high on average, and Al₂O₃'s and HfO₂'s on silicon 0.9 to 2.3 eV too high. Nine of the alloy channels weren't compared, SiGe among them. The channel's gap, which the barrier for electrons subtracts, is unchecked, as are the density, the permittivity and the bonds.", "properties": {}}, "caveats": ["The potential feels no long-range field, and it sets where the ions near the interface end up, and so the interface's dipole. Melting eight pairs again in r²SCAN moved their mean barriers by up to 0.7 eV, and the standard errors leave that out.", "A stack has a gap if r²SCAN gives it over 0.3 eV at its one k-point. The others are averaged in, and the mean is unsound if they are the majority.", "By our own rule, a cell is partly crystallised if its cations' strongest Bragg peak is over half a perfect crystal's. Glassy ones have 0.15 to 0.4 of it, and some lie between.", "The hybrid's gaps of these glasses can miss those of real films by about 2 eV either way. Silica's is 9.9 eV against a measured 8.9 (Afanas'ev and Stesmans, 2000)."], "this_stack": {"electron_barrier_ev": 0.877, "hole_barrier_ev": 3.379, "r2scan_gap_at_one_k_point_ev": 0.851}, "mean_of_all_stacks": {"electron_barrier_ev": 0.909, "hole_barrier_ev": 3.347, "percent_with_a_gap": 100.0}, "partly_crystallised": false, "strongest_bragg_peak_of_the_cations": 0.29, "mean_atom_of_the_channel_faces": {"bonds_to_insulator_anions": 2.0, "bonds_to_insulator_cations": 0.062, "bonds_along_the_face": 0.0, "share_with_under_four_bonds": 0.0}, "largest_force_left_ev_angstrom": 0.051, "quench_ps": 13.8, "structure_from_learned_potential": {"lattice_angstrom": [[11.814, 0.0, 0.0], [0.0, 11.814, 0.0], [0.0, 0.0, 32.671]], "sites_fractional": [["Ga", 0.9645, 0.9684, 0.4502], ["Ga", 0.2603, 0.2746, 0.4484], ["Ga", 0.9871, 0.4612, 0.4511], ["Ga", 0.2663, 0.7729, 0.4519], ["Ga", 0.4766, 0.9686, 0.4585], ["Ga", 0.7655, 0.2882, 0.4541], ["Ga", 0.4808, 0.4508, 0.4479], ["Ga", 0.7589, 0.7657, 0.4486], ["As", 0.1247, 0.3724, 0.4032], ["Sb", 0.3793, 0.1206, 0.4098], ["As", 0.1212, 0.8739, 0.4086], ["Sb", 0.374, 0.6185, 0.4093], ["As", 0.6281, 0.3719, 0.4037], ["Sb", 0.8655, 0.128, 0.4084], ["As", 0.6162, 0.8727, 0.4086], ["Sb", 0.8835, 0.6225, 0.4077], ["Ga", 0.0074, 0.2434, 0.3618], ["Ga", 0.2394, 0.0026, 0.3635], ["Ga", 0.0113, 0.7477, 0.3619], ["Ga", 0.2381, 0.5019, 0.3613], ["Ga", 0.5095, 0.2443, 0.3618], ["Ga", 0.735, 0.9996, 0.3632], ["Ga", 0.5078, 0.7453, 0.3628], ["Ga", 0.7417, 0.5059, 0.3619], ["As", 0.125, 0.125, 0.3164], ["Sb", 0.375, 0.375, 0.3164], ["As", 0.125, 0.625, 0.3164], ["Sb", 0.375, 0.875, 0.3164], ["As", 0.625, 0.125, 0.3164], ["Sb", 0.875, 0.375, 0.3164], ["As", 0.625, 0.625, 0.3164], ["Sb", 0.875, 0.875, 0.3164], ["Ga", 0.0087, 0.0, 0.2712], ["Ga", 0.2413, 0.25, 0.2712], ["Ga", 0.0087, 0.5, 0.2712], ["Ga", 0.2413, 0.75, 0.2712], ["Ga", 0.5087, 0.0, 0.2712], ["Ga", 0.7413, 0.25, 0.2712], ["Ga", 0.5087, 0.5, 0.2712], ["Ga", 0.7413, 0.75, 0.2712], ["As", 0.125, 0.375, 0.226], ["Sb", 0.375, 0.125, 0.226], ["As", 0.125, 0.875, 0.226], ["Sb", 0.375, 0.625, 0.226], ["As", 0.625, 0.375, 0.226], ["Sb", 0.875, 0.125, 0.226], ["As", 0.625, 0.875, 0.226], ["Sb", 0.875, 0.625, 0.226], ["Ga", 0.0087, 0.25, 0.1808], ["Ga", 0.2413, 0.0, 0.1808], ["Ga", 0.0087, 0.75, 0.1808], ["Ga", 0.2413, 0.5, 0.1808], ["Ga", 0.5087, 0.25, 0.1808], ["Ga", 0.7413, 0.0, 0.1808], ["Ga", 0.5087, 0.75, 0.1808], ["Ga", 0.7413, 0.5, 0.1808], ["As", 0.125, 0.125, 0.1356], ["Sb", 0.375, 0.375, 0.1356], ["As", 0.125, 0.625, 0.1356], ["Sb", 0.375, 0.875, 0.1356], ["As", 0.625, 0.125, 0.1356], ["Sb", 0.875, 0.375, 0.1356], ["As", 0.625, 0.625, 0.1356], ["Sb", 0.875, 0.875, 0.1356], ["Ga", 0.0077, 0.0022, 0.0896], ["Ga", 0.235, 0.2558, 0.0896], ["Ga", 0.0016, 0.5066, 0.0922], ["Ga", 0.2429, 0.7482, 0.0896], ["Ga", 0.4963, 0.0128, 0.0898], ["Ga", 0.7423, 0.2503, 0.0911], ["Ga", 0.5101, 0.5031, 0.0874], ["Ga", 0.7315, 0.7545, 0.0892], ["As", 0.1131, 0.3844, 0.0478], ["Sb", 0.3686, 0.1423, 0.0408], ["As", 0.1263, 0.8783, 0.0456], ["Sb", 0.3698, 0.627, 0.0408], ["As", 0.6448, 0.3838, 0.0451], ["Sb", 0.8691, 0.1238, 0.0444], ["As", 0.6041, 0.8804, 0.0462], ["Sb", 0.8723, 0.6299, 0.0456], ["Ga", 0.9887, 0.272, 0.0031], ["Ga", 0.2509, 0.9866, 0.9991], ["Ga", 0.0219, 0.7396, 0.0025], ["Ga", 0.2023, 0.5253, 0.001], ["Ga", 0.5353, 0.2558, 0.0027], ["Ga", 0.7039, 0.0206, 0.0054], ["Ga", 0.4633, 0.7934, 0.9971], ["Ga", 0.7928, 0.4848, 0.9923], ["Ti", 0.8724, 0.8459, 0.6593], ["O", 0.5353, 0.4798, 0.5004], ["O", 0.1688, 0.1391, 0.7751], ["O", 0.8475, 0.8774, 0.4751], ["O", 0.5682, 0.2143, 0.8999], ["Ti", 0.9689, 0.656, 0.7494], ["O", 0.3497, 0.1242, 0.8873], ["O", 0.614, 0.2957, 0.6445], ["Ti", 0.1808, 0.8994, 0.8554], ["Ti", 0.5953, 0.9616, 0.7318], ["O", 0.8758, 0.7307, 0.6158], ["Ti", 0.5554, 0.3677, 0.9095], ["O", 0.9426, 0.7787, 0.7138], ["Ti", 0.6108, 0.8659, 0.8832], ["Ti", 0.0539, 0.6498, 0.8557], ["O", 0.2234, 0.0016, 0.5283], ["O", 0.6728, 0.0145, 0.8689], ["O", 0.9478, 0.8802, 0.5619], ["Ti", 0.4959, 0.6612, 0.7374], ["O", 0.2401, 0.5083, 0.6636], ["O", 0.6684, 0.0964, 0.6946], ["O", 0.6503, 0.8357, 0.8267], ["O", 0.0368, 0.6533, 0.555], ["O", 0.1653, 0.2005, 0.4828], ["O", 0.4021, 0.3296, 0.655], ["Ti", 0.4013, 0.4222, 0.5337], ["Ti", 0.8551, 0.298, 0.917], ["O", 0.8943, 0.5338, 0.7332], ["O", 0.7184, 0.613, 0.8449], ["Ti", 0.6418, 0.0969, 0.9195], ["O", 0.1252, 0.5151, 0.8745], ["O", 0.0593, 0.6688, 0.799], ["O", 0.3703, 0.905, 0.9748], ["O", 0.3969, 0.3685, 0.8903], ["O", 0.4152, 0.51, 0.7314], ["O", 0.5247, 0.709, 0.9557], ["O", 0.7231, 0.3809, 0.9014], ["O", 0.0455, 0.344, 0.8104], ["Ti", 0.8323, 0.9354, 0.5313], ["O", 0.9062, 0.6565, 0.8667], ["Ti", 0.8583, 0.8913, 0.9305], ["O", 0.8033, 0.9622, 0.63], ["O", 0.3652, 0.8718, 0.4786], ["O", 0.5482, 0.1933, 0.5726], ["O", 0.0926, 0.5174, 0.4878], ["O", 0.8434, 0.9196, 0.8184], ["O", 0.6512, 0.3876, 0.8145], ["Ti", 0.3594, 0.9939, 0.9182], ["Ti", 0.5931, 0.2525, 0.7956], ["Ti", 0.2091, 0.726, 0.7685], ["O", 0.856, 0.738, 0.7816], ["O", 0.2636, 0.8041, 0.6604], ["O", 0.6646, 0.2431, 0.4932], ["Ti", 0.045, 0.2341, 0.6773], ["O", 0.9822, 0.425, 0.6606], ["Ti", 0.6409, 0.2561, 0.6961], ["O", 0.2132, 0.8442, 0.8043], ["Ti", 0.6301, 0.1348, 0.5287], ["Ti", 0.7435, 0.6558, 0.6186], ["O", 0.9253, 0.803, 0.9649], ["O", 0.9065, 0.1878, 0.6575], ["Ti", 0.8893, 0.8946, 0.7569], ["O", 0.116, 0.6533, 0.7242], ["O", 0.7679, 0.3339, 0.7073], ["O", 0.3137, 0.8901, 0.8838], ["O", 0.2704, 0.3355, 0.8098], ["Ti", 0.3423, 0.2539, 0.857], ["O", 0.8768, 0.3771, 0.4735], ["O", 0.231, 0.4333, 0.9567], ["O", 0.3343, 0.5932, 0.9079], ["O", 0.261, 0.592, 0.7897], ["O", 0.3351, 0.3076, 0.5692], ["Ti", 0.1551, 0.5933, 0.5272], ["O", 0.1013, 0.0961, 0.6932], ["O", 0.7013, 0.8589, 0.5443], ["Ti", 0.1229, 0.7659, 0.6778], ["O", 0.2148, 0.7311, 0.5042], ["Ti", 0.5938, 0.5259, 0.8223], ["O", 0.7078, 0.1518, 0.804], ["O", 0.4657, 0.2276, 0.8237], ["O", 0.031, 0.8574, 0.6455], ["O", 0.1806, 0.8202, 0.5769], ["O", 0.5658, 0.5234, 0.8883], ["O", 0.256, 0.3649, 0.7355], ["O", 0.9828, 0.2325, 0.8893], ["Ti", 0.5587, 0.8187, 0.562], ["O", 0.5841, 0.7993, 0.7319], ["O", 0.0811, 0.6498, 0.6379], ["O", 0.1294, 0.0377, 0.8671], ["O", 0.5245, 0.6948, 0.534], ["O", 0.4437, 0.4875, 0.8181], ["O", 0.3045, 0.5318, 0.5371], ["O", 0.4879, 0.9137, 0.6819], ["Ti", 0.1866, 0.3057, 0.5877], ["Ti", 0.79, 0.7621, 0.8332], ["Ti", 0.2823, 0.8646, 0.5377], ["O", 0.2134, 0.0336, 0.946], ["Ti", 0.5789, 0.7848, 0.6699], ["O", 0.8803, 0.9726, 0.7002], ["O", 0.3064, 0.0126, 0.7224], ["O", 0.1311, 0.4529, 0.5828], ["Ti", 0.1066, 0.4992, 0.6367], ["O", 0.1571, 0.2954, 0.6421], ["O", 0.5092, 0.4333, 0.5769], ["O", 0.9876, 0.0312, 0.5014], ["O", 0.4179, 0.8815, 0.5647], ["O", 0.7389, 0.9543, 0.7543], ["Ti", 0.6318, 0.5899, 0.5231], ["O", 0.5497, 0.0245, 0.5031], ["O", 0.101, 0.1981, 0.5653], ["O", 0.193, 0.3098, 0.8831], ["O", 0.5525, 0.2734, 0.7413], ["O", 0.0422, 0.294, 0.7275], ["Ti", 0.8499, 0.4535, 0.6882], ["O", 0.7597, 0.8106, 0.8925], ["O", 0.5221, 0.9685, 0.9174], ["O", 0.5926, 0.6038, 0.7744], ["O", 0.6079, 0.1283, 0.9794], ["O", 0.7763, 0.5654, 0.9431], ["O", 0.369, 0.3623, 0.4765], ["Ti", 0.2589, 0.4569, 0.9054], ["O", 0.1112, 0.6336, 0.9807], ["Ti", 0.0535, 0.3603, 0.8638], ["O", 0.5176, 0.6513, 0.6817], ["O", 0.5482, 0.0071, 0.7784], ["O", 0.5039, 0.7568, 0.874], ["O", 0.8793, 0.3583, 0.9717], ["Ti", 0.7021, 0.9981, 0.8112], ["O", 0.7705, 0.0732, 0.5406], ["Ti", 0.3347, 0.4618, 0.7815], ["O", 0.6004, 0.7557, 0.6125], ["Ti", 0.4961, 0.3067, 0.6065], ["O", 0.7385, 0.9624, 0.9541], ["Ti", 0.1137, 0.1062, 0.5199], ["Ti", 0.3344, 0.8753, 0.7031], ["O", 0.0983, 0.7819, 0.8768], ["O", 0.0557, 0.1899, 0.9634], ["O", 0.917, 0.435, 0.8855], ["Ti", 0.4777, 0.644, 0.9092], ["O", 0.7052, 0.6556, 0.4834], ["O", 0.1716, 0.8548, 0.7256], ["Ti", 0.1507, 0.0231, 0.7376], ["Ti", 0.1457, 0.2868, 0.7709], ["Ti", 0.3362, 0.4205, 0.6915], ["O", 0.7347, 0.7697, 0.6719], ["O", 0.7199, 0.5881, 0.5701], ["Ti", 0.074, 0.1028, 0.9179], ["O", 0.7651, 0.5394, 0.6547], ["O", 0.36, 0.7523, 0.7424], ["O", 0.7806, 0.1698, 0.9233], ["O", 0.9638, 0.0002, 0.9218], ["Ti", 0.0352, 0.7765, 0.5883], ["Ti", 0.811, 0.0722, 0.6676], ["O", 0.0157, 0.9658, 0.7652], ["O", 0.5263, 0.366, 0.9615], ["Ti", 0.7915, 0.5323, 0.8907]]}, "structure_after_r2scan": {"lattice_angstrom": [[11.814, 0.0, 0.0], [0.0, 11.814, 0.0], [0.0, 0.0, 32.671]], "sites_fractional": [["Ga", 0.9682, 0.9685, 0.4503], ["Ga", 0.2604, 0.275, 0.4487], ["Ga", 0.9886, 0.463, 0.4502], ["Ga", 0.271, 0.7767, 0.4498], ["Ga", 0.482, 0.9693, 0.4578], ["Ga", 0.7681, 0.2898, 0.4537], ["Ga", 0.4817, 0.4502, 0.4481], ["Ga", 0.7608, 0.7659, 0.4479], ["As", 0.125, 0.3716, 0.403], ["Sb", 0.3807, 0.1219, 0.4105], ["As", 0.123, 0.8755, 0.4082], ["Sb", 0.3757, 0.6175, 0.4094], ["As", 0.6289, 0.3724, 0.4037], ["Sb", 0.8672, 0.1277, 0.4092], ["As", 0.618, 0.8725, 0.4082], ["Sb", 0.8857, 0.6239, 0.4075], ["Ga", 0.0072, 0.2426, 0.3616], ["Ga", 0.2409, 0.0048, 0.3632], ["Ga", 0.0123, 0.7486, 0.3613], ["Ga", 0.2386, 0.5021, 0.3612], ["Ga", 0.5097, 0.2446, 0.3616], ["Ga", 0.7365, 0.0008, 0.363], ["Ga", 0.5083, 0.7444, 0.3624], ["Ga", 0.7428, 0.5073, 0.3618], ["As", 0.125, 0.125, 0.3164], ["Sb", 0.375, 0.375, 0.3164], ["As", 0.125, 0.625, 0.3164], ["Sb", 0.375, 0.875, 0.3164], ["As", 0.625, 0.125, 0.3164], ["Sb", 0.875, 0.375, 0.3164], ["As", 0.625, 0.625, 0.3164], ["Sb", 0.875, 0.875, 0.3164], ["Ga", 0.0087, 0.0, 0.2712], ["Ga", 0.2413, 0.25, 0.2712], ["Ga", 0.0087, 0.5, 0.2712], ["Ga", 0.2413, 0.75, 0.2712], ["Ga", 0.5087, 0.0, 0.2712], ["Ga", 0.7413, 0.25, 0.2712], ["Ga", 0.5087, 0.5, 0.2712], ["Ga", 0.7413, 0.75, 0.2712], ["As", 0.125, 0.375, 0.226], ["Sb", 0.375, 0.125, 0.226], ["As", 0.125, 0.875, 0.226], ["Sb", 0.375, 0.625, 0.226], ["As", 0.625, 0.375, 0.226], ["Sb", 0.875, 0.125, 0.226], ["As", 0.625, 0.875, 0.226], ["Sb", 0.875, 0.625, 0.226], ["Ga", 0.0087, 0.25, 0.1808], ["Ga", 0.2413, 0.0, 0.1808], ["Ga", 0.0087, 0.75, 0.1808], ["Ga", 0.2413, 0.5, 0.1808], ["Ga", 0.5087, 0.25, 0.1808], ["Ga", 0.7413, 0.0, 0.1808], ["Ga", 0.5087, 0.75, 0.1808], ["Ga", 0.7413, 0.5, 0.1808], ["As", 0.125, 0.125, 0.1356], ["Sb", 0.375, 0.375, 0.1356], ["As", 0.125, 0.625, 0.1356], ["Sb", 0.375, 0.875, 0.1356], ["As", 0.625, 0.125, 0.1356], ["Sb", 0.875, 0.375, 0.1356], ["As", 0.625, 0.625, 0.1356], ["Sb", 0.875, 0.875, 0.1356], ["Ga", 0.01, 0.9996, 0.09], ["Ga", 0.2376, 0.2537, 0.0897], ["Ga", 0.0034, 0.5046, 0.0924], ["Ga", 0.2461, 0.7452, 0.0898], ["Ga", 0.498, 0.0115, 0.0899], ["Ga", 0.7452, 0.2473, 0.0914], ["Ga", 0.5122, 0.5018, 0.0877], ["Ga", 0.734, 0.7519, 0.0897], ["As", 0.1164, 0.3826, 0.0476], ["Sb", 0.3712, 0.1401, 0.04], ["As", 0.129, 0.8743, 0.0457], ["Sb", 0.3739, 0.6245, 0.0398], ["As", 0.6489, 0.3823, 0.045], ["Sb", 0.8714, 0.1201, 0.0442], ["As", 0.6072, 0.8774, 0.0463], ["Sb", 0.8741, 0.6271, 0.0455], ["Ga", 0.9933, 0.2667, 0.004], ["Ga", 0.2562, 0.9812, 0.0002], ["Ga", 0.0264, 0.734, 0.0035], ["Ga", 0.2055, 0.5229, 0.0011], ["Ga", 0.5398, 0.2524, 0.0032], ["Ga", 0.7074, 0.0159, 0.0056], ["Ga", 0.4709, 0.7896, 0.9968], ["Ga", 0.797, 0.4784, 0.993], ["Ti", 0.8808, 0.8388, 0.6598], ["O", 0.5374, 0.4777, 0.5006], ["O", 0.1828, 0.1303, 0.7776], ["O", 0.8504, 0.8767, 0.475], ["O", 0.5762, 0.2099, 0.8989], ["Ti", 0.9772, 0.6504, 0.7497], ["O", 0.3569, 0.1199, 0.8899], ["O", 0.6206, 0.2908, 0.6452], ["Ti", 0.19, 0.8942, 0.8561], ["Ti", 0.6032, 0.9529, 0.7326], ["O", 0.8835, 0.7252, 0.6159], ["Ti", 0.5651, 0.363, 0.9092], ["O", 0.9522, 0.7718, 0.7135], ["Ti", 0.6174, 0.8605, 0.8847], ["Ti", 0.0634, 0.6442, 0.8564], ["O", 0.234, 0.0036, 0.5277], ["O", 0.6777, 0.0078, 0.8688], ["O", 0.9538, 0.8735, 0.5612], ["Ti", 0.5044, 0.6525, 0.7379], ["O", 0.2464, 0.5003, 0.6653], ["O", 0.678, 0.0907, 0.695], ["O", 0.6598, 0.83, 0.8269], ["O", 0.0476, 0.646, 0.5561], ["O", 0.1655, 0.2023, 0.4839], ["O", 0.4084, 0.325, 0.6548], ["Ti", 0.4028, 0.4196, 0.534], ["Ti", 0.8636, 0.2924, 0.9179], ["O", 0.9023, 0.529, 0.733], ["O", 0.7276, 0.6079, 0.8448], ["Ti", 0.6483, 0.0932, 0.9205], ["O", 0.1337, 0.5091, 0.8746], ["O", 0.0689, 0.6645, 0.7996], ["O", 0.3758, 0.9009, 0.9747], ["O", 0.4052, 0.3635, 0.8904], ["O", 0.4219, 0.5035, 0.7319], ["O", 0.5362, 0.713, 0.9534], ["O", 0.7329, 0.3751, 0.9011], ["O", 0.0532, 0.3329, 0.8116], ["Ti", 0.8369, 0.931, 0.531], ["O", 0.9154, 0.6505, 0.8669], ["Ti", 0.8634, 0.8872, 0.9315], ["O", 0.8135, 0.9562, 0.6304], ["O", 0.3712, 0.8713, 0.4782], ["O", 0.5548, 0.1909, 0.5727], ["O", 0.0987, 0.5222, 0.4852], ["O", 0.8513, 0.915, 0.8186], ["O", 0.6606, 0.3815, 0.8151], ["Ti", 0.3651, 0.9862, 0.9196], ["Ti", 0.5984, 0.2489, 0.7957], ["Ti", 0.2163, 0.7203, 0.7695], ["O", 0.8665, 0.7335, 0.7821], ["O", 0.2705, 0.7968, 0.6609], ["O", 0.6692, 0.2431, 0.4935], ["Ti", 0.0564, 0.2212, 0.6798], ["O", 0.9906, 0.4153, 0.6623], ["Ti", 0.6488, 0.2504, 0.6964], ["O", 0.222, 0.8413, 0.8044], ["Ti", 0.6373, 0.1332, 0.5282], ["Ti", 0.7515, 0.6497, 0.6178], ["O", 0.9283, 0.7991, 0.966], ["O", 0.9176, 0.1791, 0.6588], ["Ti", 0.8975, 0.888, 0.7581], ["O", 0.1246, 0.6467, 0.7251], ["O", 0.7771, 0.3268, 0.7074], ["O", 0.3233, 0.883, 0.884], ["O", 0.2776, 0.3317, 0.8111], ["Ti", 0.3497, 0.2467, 0.8587], ["O", 0.8747, 0.3845, 0.473], ["O", 0.2394, 0.4312, 0.9566], ["O", 0.3444, 0.589, 0.9072], ["O", 0.2697, 0.586, 0.7902], ["O", 0.3411, 0.3039, 0.5697], ["Ti", 0.1629, 0.5992, 0.524], ["O", 0.1107, 0.0819, 0.6953], ["O", 0.7061, 0.8534, 0.5442], ["Ti", 0.1288, 0.7598, 0.6782], ["O", 0.2188, 0.7355, 0.502], ["Ti", 0.6039, 0.5203, 0.8225], ["O", 0.7101, 0.1448, 0.8026], ["O", 0.4708, 0.2222, 0.8234], ["O", 0.0391, 0.8517, 0.645], ["O", 0.1888, 0.8171, 0.5754], ["O", 0.5751, 0.5187, 0.8881], ["O", 0.2662, 0.3549, 0.7368], ["O", 0.991, 0.2259, 0.89], ["Ti", 0.5647, 0.8129, 0.5625], ["O", 0.5937, 0.7904, 0.7325], ["O", 0.0881, 0.6446, 0.6388], ["O", 0.1375, 0.0312, 0.8675], ["O", 0.5282, 0.6892, 0.5352], ["O", 0.4536, 0.4825, 0.818], ["O", 0.3042, 0.5287, 0.5384], ["O", 0.4962, 0.904, 0.6824], ["Ti", 0.1952, 0.2937, 0.5912], ["Ti", 0.798, 0.7575, 0.8341], ["Ti", 0.2913, 0.866, 0.5363], ["O", 0.2169, 0.024, 0.9464], ["Ti", 0.5873, 0.7758, 0.6705], ["O", 0.8878, 0.9651, 0.7013], ["O", 0.3166, 0.0038, 0.7236], ["O", 0.1346, 0.4367, 0.5873], ["Ti", 0.1123, 0.4932, 0.6386], ["O", 0.1701, 0.2796, 0.6461], ["O", 0.514, 0.4303, 0.5768], ["O", 0.9954, 0.0276, 0.5018], ["O", 0.4266, 0.8809, 0.564], ["O", 0.746, 0.9473, 0.7548], ["Ti", 0.6367, 0.5858, 0.5225], ["O", 0.5582, 0.0246, 0.5019], ["O", 0.1082, 0.189, 0.5681], ["O", 0.202, 0.3039, 0.8839], ["O", 0.5592, 0.2698, 0.7414], ["O", 0.053, 0.2853, 0.7291], ["Ti", 0.8577, 0.4474, 0.6883], ["O", 0.7679, 0.8054, 0.8926], ["O", 0.5275, 0.9631, 0.9172], ["O", 0.6045, 0.5942, 0.7736], ["O", 0.6125, 0.1253, 0.9789], ["O", 0.7835, 0.5595, 0.9431], ["O", 0.3693, 0.3628, 0.4775], ["Ti", 0.268, 0.4531, 0.9056], ["O", 0.1172, 0.6321, 0.9796], ["Ti", 0.0614, 0.3524, 0.865], ["O", 0.5264, 0.6418, 0.6823], ["O", 0.5529, 0.9962, 0.7787], ["O", 0.514, 0.7495, 0.8719], ["O", 0.8841, 0.3527, 0.9718], ["Ti", 0.7083, 0.9917, 0.8117], ["O", 0.7772, 0.0692, 0.5402], ["Ti", 0.3428, 0.4552, 0.7822], ["O", 0.6075, 0.7491, 0.6131], ["Ti", 0.5033, 0.3034, 0.6061], ["O", 0.7401, 0.9573, 0.9537], ["Ti", 0.1192, 0.1045, 0.5206], ["Ti", 0.3428, 0.8661, 0.7038], ["O", 0.1073, 0.7764, 0.8774], ["O", 0.0622, 0.185, 0.964], ["O", 0.9268, 0.4289, 0.8864], ["Ti", 0.4876, 0.6405, 0.9085], ["O", 0.7043, 0.6554, 0.4827], ["O", 0.1808, 0.8465, 0.7265], ["Ti", 0.1627, 0.0139, 0.7402], ["Ti", 0.1561, 0.2775, 0.7727], ["Ti", 0.3434, 0.4118, 0.6924], ["O", 0.7432, 0.7637, 0.6724], ["O", 0.7275, 0.5847, 0.5693], ["Ti", 0.0822, 0.096, 0.9193], ["O", 0.7748, 0.5328, 0.654], ["O", 0.3694, 0.7453, 0.743], ["O", 0.7874, 0.1635, 0.9226], ["O", 0.9696, 0.9951, 0.9224], ["Ti", 0.0441, 0.7731, 0.5876], ["Ti", 0.8203, 0.065, 0.6685], ["O", 0.0256, 0.9559, 0.7663], ["O", 0.5359, 0.3613, 0.961], ["Ti", 0.8011, 0.5268, 0.8912]]}, "definitions": "The barrier for holes is the channel's valence edge less the insulator's, and that for electrons is the insulator's conduction edge less the channel's. By our own rule, the glass's valence edge passes over one filled level for every 20 anions, which in oxides usually puts it 0.2 to 0.7 eV under the highest, and with nitrogen can put it further. Its conduction edge passes over up to as many empty levels that are spread over fewer than ten atoms.", "run_times": ["r²SCAN and HSE06 on the channel's crystal in our DFT code (8 atoms): 91 s on 16 vCPUs (AMD EPYC).", "melt, quench and vibrations of the glass with PET-MAD, 6 runs (105 atoms): 1,273 to 3,228 s each on 4 vCPUs (AMD EPYC, Intel Xeon).", "r²SCAN relaxation of the glass in our DFT code, 6 runs (105 atoms): 143 to 1,404 s each on 16 vCPUs (AMD EPYC, Intel Xeon).", "levels of the glass in our DFT code, once with HSE06 and twice with dielectric-dependent PBE0, 6 runs (105 atoms): 282 to 732 s each on 16 vCPUs (AMD EPYC).", "melt and quench of the insulator on the channel with PET-MAD, 10 runs (244 atoms): 607 to 1,477 s each on 16 vCPUs (AMD EPYC, Intel Xeon).", "r²SCAN relaxation of the stack in our DFT code, 10 runs (244 atoms): 222 to 754 s each on 16 vCPUs (AMD EPYC, Intel Xeon)."]}